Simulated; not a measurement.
{"formula": "Pt5Bi8I3", "space_group": "C2/m", "property": "orbital make-up of the electronic states", "method": {"name": "r²SCAN+rVV10, with Löwdin's projections of the states", "program": "our DFT code", "known_error": "In our tests on 61 crystals, our DFT code and VASP agreed within 0.05 eV on a centre and 1 point on a share nine times in ten, but another choice of orbitals often changes a share by 10 to 60% of itself, and typically moves a centre by 0.1 eV, or by 0.3 for an early metal's d and 0.7 for a metal's p."}, "notes": ["Our DFT code projects the states on free atoms' orbitals, made orthogonal by Löwdin's method, and our own script averages over energy, so counts and shares are approximate.", "A shell's centre is the mean energy of the middle 80% of its filled states, over all its element's atoms, and its marks are the means around their 10% and 90% points. Its count includes its share of the bonds, so a formally empty shell has one too.", "Energies are from the Fermi level, and states are counted down to −12 eV, or −17 for Bi 6s, Bi 6p and I 5p. A shell may have gaps between its marks, so its centre is a mean and needn't be a level. Weight in a distant band can pull a mark far out, and the centre too.", "Densities of states are of both spins, and are converged to about 5%, except beside narrow peaks and in dips. Those at the Fermi level are averaged over about 0.1 eV, so beside a steep edge they take in its tail.", "The rest of the states lies in shells that aren't named, such as most elements' outer s, or in no orbital, as between the atoms. Most metals' empty p shells aren't projected on, so their neighbours' counts and shares take in part of that weight.", "These states are calculated without spin–orbit coupling, which would split Bi 6p, I 5p and Pt 5d."], "values": {"filled_shells": {"Pt 5d": {"electrons_per_atom": 9.0, "centre_eV": -3.46, "lower_mark_eV": -5.3, "upper_mark_eV": -1.7}, "Bi 6s": {"electrons_per_atom": 1.9, "centre_eV": -10.77, "lower_mark_eV": -12.5, "upper_mark_eV": -4.5}, "Bi 6p": {"electrons_per_atom": 2.9, "centre_eV": -3.23, "lower_mark_eV": null, "upper_mark_eV": -0.6}, "I 5p": {"electrons_per_atom": 5.4, "centre_eV": -2.26, "lower_mark_eV": -4.1, "upper_mark_eV": -0.9}}, "states_at_the_fermi_level_per_eV_per_atom": 0.24, "mean_states_per_eV_per_atom_in_ranges_from_the_fermi_level": {"−1.5 to 0 eV": 0.6, "−0.3 to 0 eV": 0.36, "0 to 0.3 eV": 0.19, "0 to 1.5 eV": 0.33}, "shares_at_the_fermi_level_percent": {"Bi 6p": 57, "Pt 5d": 18, "I 5p": 17, "Bi 6s": 2, "the rest": 6}, "states_at_the_fermi_level_per_eV_per_atom_of_its_element": {"Pt 5d": 0.14, "Bi 6s": 0.009, "Bi 6p": 0.28, "I 5p": 0.23}}, "structure": {"cell": {"a": 18.519, "b": 3.951, "c": 13.55, "beta": 113.06}, "sites": [["Pt", "2a", 0, 0, 0], ["Pt", "4i", 0.3458, 0, 0.6276], ["Pt", "4i", 0.4448, 0, 0.8427], ["Bi", "4i", 0.0195, 0, 0.2817], ["Bi", "4i", 0.1773, 0, 0.2291], ["Bi", "4i", 0.1822, 0, 0.5281], ["Bi", "4i", 0.3974, 0, 0.0225], ["I", "2d", 0, 0.5, 0.5], ["I", "4i", 0.1843, 0, 0.8289]], "relaxed_in": "r²SCAN+rVV10", "starting_structure": "a calculated one from the Materials Project"}, "ground_state": {"method": "r²SCAN+rVV10", "program": "our DFT code", "energy_above_hull_meV_per_atom": 28, "magnetic_order": "none"}, "notes_on_the_results": {"notes": ["Part of Bi 6p lies far down, among the s bands, which pull its lower mark down to −6.7 eV, so that isn't given as a value.", "Within 1.5 eV of the Fermi level the density of states, per eV and atom and averaged over about 0.1 eV, is highest (0.80) at −0.95 eV. Within 1.5 eV of the Fermi level it is lowest (0.18) at +0.20 eV."]}, "run_times": {"this_property": ["Our DFT code, r²SCAN+rVV10 single point with density of states (16 atoms, 10×10×10 k-mesh, 17×17×17 k-mesh for the density of states): 10 min on 16 vCPUs (AMD EPYC)."]}}